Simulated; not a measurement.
{"formula": "Y2MgAg5", "space_group": "I4/mmm", "property": "plasma frequency and Fermi velocity", "method": {"name": "r²SCAN", "program": "The DFT code and BoltzTraP2 26.3.1", "known_error": "In our tests on 28 metals, its plasma frequencies missed the measured ones by 13% in the median and were mostly too high, most of all in the magnets Fe and FeSn, at 1.7 and 2.6 times the measured."}, "notes": ["BoltzTraP2 interpolated the bands from 759 irreducible k-points. The sums over the Fermi surface are at 300 K, without spin–orbit coupling. The plasma frequency is Drude's, unscreened. All electrons are taken to have one mean free path λ, which isn't calculated. Correlations that make electrons heavier are left out."], "values": {"plasma_frequency_eV": 4.57, "rms_fermi_velocity_1e5_m_per_s": 6.04, "resistivity_times_mean_free_path_1e-16_ohm_m2": 15.4, "lowest_plasma_frequency_eV": 4.04, "highest_plasma_frequency_eV": 4.82, "resistivity_times_mean_free_path_along_best_axis_1e-16_ohm_m2": 14.2, "resistivity_times_mean_free_path_along_worst_axis_1e-16_ohm_m2": 18.5}, "structure": {"cell": {"a": 4.983, "c": 13.402}, "sites": [["Y", "4e", 0, 0, 0.2593], ["Mg", "2a", 0, 0, 0], ["Ag", "2b", 0, 0, 0.5], ["Ag", "8g", 0, 0.5, 0.1105]], "relaxed_in": "r²SCAN", "starting_structure": "a calculated one from the Alexandria database"}, "ground_state": {"method": "r²SCAN", "program": "dft", "energy_above_hull_meV_per_atom": 89, "magnetic_order": "none"}, "notes_on_the_results": {"notes": ["The plasma frequency is 4.82 eV in the ab plane and 4.04 along c, with a root mean square of 4.57. On their own k-mesh, these sums have 0.46 states per eV and atom at the Fermi level.", "The resistivity times λ is 14.2 × 10⁻¹⁶ Ω m² in the ab plane and 18.5 along c, with a harmonic mean of 15.4."]}, "run_times": {"this_property": ["r²SCAN single point with band energies, 2 runs (8 atoms, 256 k-points): 16 s (bands at 60 k-points) and 22 s (bands at 117 k-points) on 4 vCPUs (Intel Xeon).", "r²SCAN single point with band energies, 5 runs (8 atoms, 256 k-points): from 13 s (bands at 338 k-points) to 27 s (bands at 320 k-points) on 16 vCPUs (Intel Xeon), summing to 1.8 min.", "BoltzTraP2, band interpolation and Boltzmann transport, 4 runs (8 atoms, 7 bands): from 7 s (117 irreducible k-points) to 11 s (759 irreducible k-points) on 4 vCPUs (AMD EPYC), summing to 36 s.", "Together these used 34 vCPU-minutes."]}}